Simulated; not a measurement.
{"formula": "La3Ag2Al", "space_group": "P4/mmm", "property": "optical response and colour of a metal", "method": {"name": "r²SCAN", "program": "dft", "known_error": "In our tests on 21 metals, its reflectance near 633 nm missed the measured one by 4 percentage points in the median, but by 19 to 28 in copper, TiN and AuAl₂, and in an earlier test by 38 in VN."}, "notes": ["The spectrum is that of independent particles, without local fields or spin–orbit coupling. The free electrons' damping isn't calculated, but taken as 0.1 eV. The transitions between bands are smeared by 0.1 eV, and their lifetimes, which would smooth peaks and dips, are left out.", "A reflectance is a flat surface's at normal incidence, and the colour is that of its mirror reflection in daylight. They and ε are means over polarisations. The film is free-standing and has that mean ε, and the sunlight is AM1.5G. The sphere is far smaller than the wavelength, and a value for a range is a mean over photon energy.", "r²SCAN puts the filled d bands of Ag too high, so any transitions from them begin too low, in a true metal by some tenths of an eV. r²SCAN misplaces the f levels of La, so the transitions from or to them are unreliable.", "The lowest plasmon is taken as the first energy at which ε₁ rises through zero with an ε₂ under 2, or under 5 if that zero is sharp. The strongest peak of energy loss can lie far higher. Over 8 eV ε₁ often grazes zero, so the plasmon can be many eV wide, and another zero could have counted. Its energy hasn't been tested against measurement."], "structure": {"cell": {"a": 3.792, "c": 11.572}, "sites": [["La", "1a", 0, 0, 0], ["La", "2g", 0, 0, 0.3348], ["Ag", "2h", 0.5, 0.5, 0.1666], ["Al", "1d", 0.5, 0.5, 0.5]], "relaxed_in": "r²SCAN", "starting_structure": "a calculated one from the Alexandria database"}, "values": {"unscreened_plasma_energy_of_free_electrons_eV": 3.44, "least_unscreened_plasma_energy_over_polarisations_eV": 2.84, "polarisation_of_plasmon_and_onset": "across c", "lowest_plasmon_eV": 11.15, "interband_onset_eV": null, "reflectance_percent": {"450 nm": 53, "550 nm": 55, "633 nm": 59, "650 nm": 60}, "permittivity_at_633_nm": {"ε1": -6.3, "ε2": 17}, "interband_ε2": {"0.5 eV": 54, "0.75 eV": 41, "1 eV": 34, "1.25 eV": 32, "1.5 eV": 30, "2 eV": 16, "3 eV": 9.7, "5 eV": 5.1}, "plasmonic_quality_−ε1/ε2_at_633_nm": 0.38, "colour_CIELAB": {"L*": 79, "a*": 1, "b*": 3, "C*": 4}, "sunlight_absorbed_by_an_opaque_piece_percent": 40, "daylight_through_a_10_nm_film_percent": 30, "width_of_hyperbolic_range_eV": 0.0, "absorption_of_a_small_sphere_in_water_um2_per_um3": {"400 to 700 nm": 21, "700 to 1350 nm": 4.9}, "mean_interband_ε2_from_800_to_2500_nm": 37}, "ground_state": {"method": "r²SCAN", "program": "dft", "energy_above_hull_meV_per_atom": 26, "magnetic_order": "none"}, "notes_on_the_results": {"notes": ["The free electrons' plasma energy is 3.44 eV (3.7 across c and 2.8 along c). The plasmon is given for light polarised across c, where the crystal conducts best. That polarisation's ε₁ first rises through zero at 1.07 eV, but with an ε₂ of 30 that is too damped to count as a plasmon. The lowest zero that is sharp, or has little loss, is the plasmon at 11.15 eV.", "Up to 8 eV, the mean ε₂ of the transitions between bands has a local peak of 6.7 at 5.2 eV. For light polarised across c, the ε₂ of the transitions between bands is already over 1 at 0.3 eV, the lowest energy that is looked at, so no onset is given. A clear window, in which it stays under 1 just above the plasmon, is looked for only where the plasmon lies under 5 eV.", "Between 0.5 and 5 eV, a small sphere of it in water absorbs with its most prominent peak at 4.56 eV, where its cross-section for each volume is 79 μm² per μm³ and ε is −1.5 + 5.1i for the polarisation that absorbs most. The sphere's plasmon needs ε₁ near −3.5 and a small ε₂.", "From 1.08 eV to 1.33 eV, ε₁ is negative for one polarisation and positive for another, and that is the widest of several such stretches. But to count as hyperbolic it has to be larger in size than ε₂ in both, and no such range is 0.05 eV wide. Within that stretch it comes nearest at 1.19 eV, where ε is 3.7 + 31i across c and −3.6 + 31i along c."]}, "run_times": {"this_property": ["r²SCAN single point with independent-particle optics (6 atoms, 384 k-points, 192-point k-mesh for the optics, 122 bands, k·p interpolation between the k-points): 52 s on 4 vCPUs (AMD EPYC)."]}}